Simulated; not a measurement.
{"formula": "TmIrSn", "space_group": "P-62m", "property": "barrier to an atom's migration", "of": {"atom": "Tm", "mechanism": "vacancy", "path": "the easiest"}, "method": {"name": "r²SCAN in a supercell, on paths from nudged elastic bands in the learned potential PET-OMat", "program": "Our DFT code, with UPET 0.3.1 and ASE 3.30 for the paths", "known_error": ""}, "notes": ["The barrier is the least energy, above the lowest form of one isolated vacancy, at which the hops that were found join into an endless path. The energy to make the vacancy, its binding to other defects, and zero-point motion are left out.", "The supercell has 54 atoms and repeats every 10.7 Å, with the crystal's lattice held. The vacancy is neutral, since the crystal is a metal.", "The potential's own figures and the size corrections come from structures that the learned potential PET-OMat relaxed and DFT didn't. The potential was trained on PBE.", "Only hops between Tm's own sites were tried, though in an alloy a path through another element's may be lower.", "Each energy has its own size correction, for the strain between the defect and its periodic copies, which the potential finds in a cell of 324 atoms.", "The search follows a limited number of forms and hops, and can miss a lower path.", "Fixed settings of the search for hops, unless a run says otherwise: BFGS relaxes the defect's forms to 0.015 eV/Å or for 150 steps, whichever comes first. Each hop is first relaxed halfway along, in up to 5 of the roomiest ways past the atoms in between. Only hops that may bear on a barrier, and a few more, get a band, by one of those ways. Another way gets one only if its middle lies below that band's top, so a lower way can be missed. A band starts with 5 to 9 images between its ends, and has springs of 1 eV/Å² and the improved tangent. FIRE moves it to 0.3 eV/Å or for 25 steps, and then, with its top image climbing and looser limits for the others, to 0.04 eV/Å or for 80 steps. A band that passes a resting place is split there. A top image that hasn't settled is then moved on its own, by BFGS. A hop is given up if its ends relax to other places, if over 0.12 eV/Å is left on its top image, or if an atom jumps over 2.2 Å between images. In a larger cell BFGS relaxes each form and saddle to 0.01 eV/Å or for 110 steps, with a saddle kept from moving along its unstable mode, or along its band if none is found. It counts as lost there if its fastest atom's distance to one of its 4 nearest neighbours changes by over 0.3 Å. Any band still running 120 minutes into the search is stopped, and so is any relaxation at 180 minutes.", "Fixed settings of the denser bands in PET-OMat: up to 12 hops that still have no saddle, and may decide the easiest path or the barrier that was asked for, get such bands from two starts, and keep the lower. Those have 7 to 35 images between their ends, whatever number the run has set, and springs of 5 eV/Å². FIRE moves them whole for up to 250 steps, and only then do their top images climb, by BFGS. They are given up 220 minutes into the search, and in this potential the search's other two limits on time are 180 minutes longer than usual.", "Fixed settings of DFT's correction of a hop: it takes up to 10 quasi-Newton steps, which start from the potential's force constants and move no atom over 0.2 Å. They end once the next is predicted to change the energy by under 0.02 eV, or 0.06 after the last that is allowed, and that change is added. A saddle whose first forces reach 0.15 eV/Å (rms) is also tested by a step off it, if any step is left.", "The values leave out spin–orbit coupling.", "The remaining notes are on the crystal's structure and ground state.", "Tm is calculated as trivalent, with its 4f electrons held in the core, so their moment and levels are left out. Its PAW file is pslibrary's, regenerated with an added f projector that was set by agreement with VASP.", "The ground state's values with spin–orbit coupling are our DFT code's without it, plus the changes that VASP finds in r²SCAN, since our DFT code can't add it with our PAW files that hold 4f electrons in the core."], "caution": "Some of these results are doubtful; see the notes after them.", "values": {"barrier_eV": 2.41, "path_crosses_the_crystal": "in the ab plane", "hops_calculated_in_DFT": [{"between": "two Tm sites", "length_Å": 3.92, "direction": "along ⟨2 −1 0⟩", "saddle_above_the_lowest_form_eV": 2.41}], "neighbours_of_the_moving_atom": {"at_the_limiting_saddle": "2 Ir at 2.55 Å and 2 Sn at 2.87 Å", "nearest_other_atom_there": "Ir at 3.11 Å", "nearest_Ir_there_had_they_not_moved": "2.18 to 2.23 Å", "nearest_Ir_when_it_is_on_its_lattice_site": "5 at 2.97 to 3.01 Å"}, "size_correction_in_the_barrier_eV": -0.02, "by_the_learned_potential_alone": {"barrier_eV": 2.64, "energies_along_the_limiting_hop_without_size_correction_eV": [0.0, 0.32, 1.15, 2.15, 2.66, 2.2, 1.22, 0.34, 0.01], "limiting_hop_bows_by_Å": 0.0}}, "structure": {"cell": {"a": 7.446, "c": 3.827}, "sites": [["Tm", "3f", 0.4037, 0, 0], ["Ir", "1a", 0, 0, 0], ["Ir", "2d", "1/3", "2/3", 0.5], ["Sn", "3g", 0.737, 0, 0.5]], "relaxed_in": "r²SCAN", "starting_structure": "a calculated one from the Materials Project"}, "ground_state": {"method": "r²SCAN", "program": "our DFT code", "energy_above_hull_meV_per_atom": 0, "magnetic_order_without_4f_moments": "none"}, "notes_on_the_results": {"notes": ["On the potential's vacancy and saddle, r²SCAN found forces of 0.11 eV/Å (rms). Relaxing them in r²SCAN moved atoms by up to 0.12 Å. That took 2 steps for the vacancy and 2 steps for the saddle.", "Of 4 candidate hops, the potential has a finished band for 2. The search dropped 2 of the 4 beforehand, for lying over about 5 eV halfway or for sliding to another resting place. With no correction for the cell's size, it has the limiting hop's top at 2.66 eV. The lowest hop that this calculation left to the potential is one of 3.83 Å along c, with its top at 3.24 eV.", "Joining hops into one network in all three directions takes 3.02 eV, by a calculation that rests partly on structures which only the potential relaxed.", "To the potential this lattice is squeezed, with a mean pressure of 2.8 GPa, which can shift its own values.", "In the supercell the potential has 2.66 eV for the saddle that limits its own easiest path, and on the same structures, with no atom moved, a second potential, MACE-MPA-0, has 2.45 eV.", "The remaining notes are on the crystal's structure and ground state.", "Learned potentials relaxed some other structures of this formula and put them higher, and DFT didn't calculate them, so one may still be lower."]}, "run_times": {"this_property": ["The learned potential PET-OMat, relaxations and nudged elastic bands for a vacancy's hops, then single points of the smaller cell in MACE-MPA-0 (53 atoms, at least 2 paths, minima and saddles relaxed again with 323 atoms): 92 s on 16 vCPUs (AMD EPYC).", "The learned potential PET-OMat, finite-difference Hessian to precondition DFT's steps, 2 runs (53 atoms): 48 to 52 s each on 4 vCPUs (AMD EPYC).", "Our DFT code, r²SCAN single point, 6 runs (53 atoms, 50 k-points): 2.0 to 3.3 min each on 16 vCPUs (Intel Xeon), summing to 16 min.", "Together these used 4.7 vCPU-hours."]}}